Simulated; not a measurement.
{"formula": "ScAg3Zn2", "space_group": "P6_3/mmc", "property": "Bader charges", "method": {"name": "r²SCAN, with Bader's analysis of the density", "program": "our DFT code", "known_error": "In our tests on over 100 crystals, our DFT code's and VASP's mean charges of an element differed by 0.01 e in the median, and by about 0.3 e at most, in perchlorates, where our DFT code's match a calculation with all the electrons."}, "notes": ["Sites are numbered by element in the order of the structure's list, and are given only where an element's atoms differ by 0.05 e or more.", "A Bader charge is not an oxidation state: in a salt it's usually smaller, and in an alloy it also counts how the atoms share the space.", "Our own script averages the atoms' charges, and gives any maximum of the density on a bond between two like atoms of a non-metal or metalloid to those atoms.", "Electrons between the atoms, as in an electride, count as an atom's unless the density has a maximum there."], "structure": {"cell": {"a": 4.514, "c": 11.674}, "sites": [["Sc", "2b", 0, 0, 0.25], ["Ag", "2a", 0, 0, 0], ["Ag", "4f", "1/3", "2/3", 0.1136], ["Zn", "4f", "1/3", "2/3", 0.626]], "relaxed_in": "r²SCAN", "starting_structure": "a calculated one from the Alexandria database"}, "values": {"mean_charges_e": {"Sc": 1.59, "Ag": -0.47, "Zn": -0.09}, "charges_of_unlike_sites_e": {"Ag1": -0.34, "Ag2": -0.53}, "mean_basin_volumes_Å3": {"Sc": 11.7, "Ag": 19.8, "Zn": 16.0}}, "ground_state": {"method": "r²SCAN", "program": "our DFT code", "energy_above_hull_meV_per_atom": 64, "magnetic_order": "none"}, "run_times": {"this_property": ["Our DFT code, r²SCAN single point with Bader charges (12 atoms, 605 k-points): 16 s on 4 vCPUs (AMD EPYC)."]}}